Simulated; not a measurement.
{"formula": "Ru2MnSi", "space_group": "Fm-3m", "property": "relaxed structure and ground state", "method": {"name": "MS2", "program": "VASP 6.6.1", "in_general": "The crystal is relaxed with density functional theory in VASP, a plane-wave PAW code, using MS2, a meta-GGA functional, with spin. DFT starts from a learned potential's guess (PET-MAD or PET-OMat) where that lies near the starting structure, and from the starting structure too where the guess goes far. A few collinear magnetic orders are tried wherever a moment survives, and the relaxation keeps the starting symmetry unless such an order lowers it. All this is at 0 K, for perfectly ordered crystals, without zero-point energy, spin–orbit coupling, a Hubbard U or long-range dispersion forces. VASP gives the energies, forces and stresses, and our own optimiser moves the atoms and the cell, with the stress corrected for the finite cutoff. In our tests, runs on one structure settled in states up to 0.17 eV per atom apart, and volumes were up to 8% too small.", "caveats": ["In our tests on magnetic metals, MS2's runs in VASP on one structure settled in states up to 0.17 eV per atom apart."]}, "values": {"volume_Å3_per_atom": 12.57, "density_g_per_cm3": 9.42, "formation_energy_eV_per_atom": -0.519, "band_gap_eV": 0.0, "magnetic_order": "antiferromagnetic", "net_spin_moment_μB_per_formula_unit": 0.0, "largest_atomic_spin_moment_μB": 2.97}, "structure": {"cell": {"a": 5.858}, "sites": [["Ru", "8c", 0.25, 0.25, 0.25], ["Mn", "4a", 0, 0, 0], ["Si", "4b", 0.5, 0.5, 0.5]], "relaxed_in": "MS2", "starting_structure": "a calculated one from the Materials Cloud three-dimensional crystals database, as copied in the data set Massive Atomic Diversity", "before_relaxation": {"space_group": "Fm-3m", "cell": {"a": 5.844}, "sites": [["Ru", "8c", 0.25, 0.25, 0.25], ["Mn", "4a", 0, 0, 0], ["Si", "4b", 0.5, 0.5, 0.5]]}}, "notes_on_the_results": {"notes": ["Relaxed Ru₂MnSi: space group Fm-3m, 4 atoms in the primitive cell, 12.57 Å³ per atom, 9.42 g/cm³", "Neighbours: Ru has 4 Mn at 2.54 Å, 4 Si at 2.54 Å and 6 Ru at 2.93 Å. Mn has 8 Ru at 2.54 Å and 6 Si at 2.93 Å. Si has 8 Ru at 2.54 Å and 6 Mn at 2.93 Å.", "Formation energy: −0.519 eV per atom, from hcp Ru (space group P6_3/mmc), antiferromagnetic distorted δ-Mn (space group I4/mmm, not its usual form) and Si (space group Fd-3m).", "Magnetism: antiferromagnetic, with no net moment. Spins are opposed in half of the Mn–Mn pairs at 4.14 Å and in all at 5.86 Å. The spins form alternating (111) layers, 3.4 Å apart. The moments within atomic spheres, whose radii are about 0.4 of each atom's shortest bond and so grow with it, are Ru ±0.09, Mn ±2.97 μB.", "This is the lowest state found from five collinear starts. On the structure relaxed from parallel spins, rougher runs with fewer k-points give the states these energies in meV per Mn, by the share of Mn–Mn pairs that are opposed: this order (half at 4.14 Å and all at 5.86 Å), −41; parallel, 0; 2/3 at 4.14 Å and none at 5.86 Å, +60; 2/3 at 4.14 Å and 1/3 at 5.86 Å, +76. With each relaxed and with the full k-points, this state lies 40 meV per Mn below parallel spins. The list leaves out the state without moments, which lies at +1227.", "Band gap (MS2): none, so it is a metal. The density of states at the Fermi level, averaged over about 0.1 eV, is 0.57 per eV per atom."]}, "run_times": {"this_calculation": ["VASP, MS2 single point, 7 runs (light settings): from 61 s (4 atoms, 5×5×5 k-mesh, spin-polarised) to 25 min (16 atoms, 128 k-points, spin-polarised) on 4 vCPUs, summing to 52 min.", "VASP, MS2 single point (8 atoms, 500 k-points, spin-polarised): 7.2 min on 16 vCPUs (AMD EPYC).", "The learned potential PET-OMat, finite-difference Hessian to precondition DFT's relaxation, 4 runs: from 11 s (4 atoms) to 12 s (8 atoms) on 4 vCPUs (AMD EPYC), summing to 47 s.", "VASP, MS2 relaxation, 4 runs (spin-polarised): from 2.8 min (4 atoms, 7×7×7 k-mesh, 3 steps) to 14 min (8 atoms, 196 k-points, 4 steps) on 16 vCPUs (AMD EPYC), summing to 39 min.", "VASP, MS2 single point with band energies (8 atoms, 500 k-points, bands at 150 k-points, spin-polarised): 13 min on 16 vCPUs (AMD EPYC).", "Together these used 19 vCPU-hours."]}}